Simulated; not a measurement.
{"formula": "Cu2InAlTe4", "space_group": "I-42m", "property": "Bader charges", "method": {"name": "r²SCAN+rVV10, with Bader's analysis of the density", "program": "our DFT code", "known_error": "In our tests on over 100 crystals, our DFT code's and VASP's mean charges of an element differed by 0.01 e in the median, and by about 0.3 e at most, in perchlorates, where our DFT code's match a calculation with all the electrons."}, "notes": ["A Bader charge is not an oxidation state: in a salt it's usually smaller, and in an alloy it also counts how the atoms share the space.", "Our own script averages the atoms' charges, and gives any maximum of the density on a bond between two like atoms of a non-metal or metalloid to those atoms.", "The values leave out spin–orbit coupling.", "The remaining notes are on the crystal's structure and ground state.", "r²SCAN+rVV10 puts Cu's and Ag's filled d levels too high, so such a compound's gap is typically 0.6 to 1.1 eV too narrow, and can close.", "With spin–orbit coupling a gap in r²SCAN+rVV10 is usually too narrow, so it needn't be nearer the real one than the gap without."], "values": {"mean_charges_e": {"Cu": 0.21, "In": 0.81, "Al": 1.96, "Te": -0.8}, "mean_basin_volumes_Å3": {"Cu": 17.0, "In": 24.2, "Al": 8.8, "Te": 40.0}}, "structure": {"cell": {"a": 6.1, "c": 12.197}, "sites": [["Cu", "4d", 0, 0.5, 0.25], ["In", "2a", 0, 0, 0], ["Al", "2b", 0, 0, 0.5], ["Te", "8i", 0.2372, 0.2372, 0.3638]], "relaxed_in": "r²SCAN+rVV10", "starting_structure": "a calculated one from the Alexandria database"}, "ground_state": {"method": "r²SCAN+rVV10", "program": "our DFT code", "energy_above_hull_meV_per_atom": 3, "magnetic_order": "none"}, "run_times": {"this_property": ["Our DFT code, r²SCAN+rVV10 single point with Bader charges (8 atoms, 200 k-points): 31 s on 4 vCPUs (AMD EPYC)."]}}